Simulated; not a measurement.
{"material": "amorphous SiO₂/largely crystalline HfO₂ with an oxide layer of 50% Ba and 50% Yb", "family": "dipole layers between amorphous silica and largely crystalline hafnia", "design": {"dopant": "Ba", "codopant": "Yb", "share": 50}, "added_cations_1e14_per_cm2": {"Ba": 3.63, "Yb": 3.63}, "method": "Learned potentials made this structure. NEP89 quenched the two films, and PET-MAD relaxed them, and then, with every mass set to 25 u, melted the middle of the stack at 5000 K, held it at 3200 K for 4.5 ps, cooled it to 1400 K in 9 ps and then to 100 K, and relaxed it. r²SCAN in VASP at 420 eV (PAW, Γ point, dipole correction) then relaxed it for up to 12 steps, towards 0.12 eV/Å. Atoms tagged 0 stayed where the potentials put them, and those tagged 2 moved as one body. A threshold shift is the vacuum step of a blank, which is the same stack with a layer of HfO₂, less this stack's. The learned potential is poor for open 4f shells, so it melted Lu in place of Yb, and only the DFT relaxation tells the two apart. There Yb is trivalent, with its 4f electrons held in the core, so their levels are left out of the gap. Our DFT code has no PAW file of Eu, Gd or Yb with 4f in the core, so VASP calculated these cells. The undoped ones are our DFT code's.", "check_against_measurements": "This method missed its check: for six elements, differences between mean shifts were 0.32 V off, where 0.25 was allowed and predicting no change gives 0.44. That supports a large change's direction, and not its size. The other quantities are unchecked. No measured shift was compared for Ba. No measured shift was compared for Yb.", "limits": "There is no silicon channel, gate metal or fixed charge, and the layer was put at the interface by hand. The potentials have no explicit long-range electrostatics. PET-MAD's energies favour large dipoles more than r²SCAN's do, so it probably exaggerates differences between layers. The slab's free faces can set its gap. The melt's height is fixed by an assumed volume for each oxide, which the added thickness mostly repeats.", "note": "This is one small glass. Its step scatters from glass to glass by 0.6 to 1.2 V, depending on the layer, so only the mean of many is a prediction. A state's shares are of its weight inside VASP's PAW spheres, and another division would give other shares.", "zero_of_the_shifts": "The blank only adds HfO₂ to HfO₂, which should shift nothing, yet its vacuum step lies 0.26 ± 0.05 V from that of the stack with no layer, for an unknown cause. So the zero of these shifts is unsure by about that much, and those from the blank were mostly more negative than the measured ones.", "threshold_shift_of_all_cells_V": {"mean": -0.922, "standard_error": 0.08, "cells": 127, "mean_from_the_stack_with_no_layer": -0.654}, "r2SCAN": {"vacuum_step_hafnia_less_silica_eV": -0.555, "slab_gap_eV": 4.279, "highest_filled_state_shares": {"Si": 0.0, "O": 0.9, "Hf": 0.01, "Ba": 0.01, "Yb": 0.07}, "lowest_empty_state_shares": {"Si": 0.02, "O": 0.19, "Hf": 0.68, "Ba": 0.02, "Yb": 0.1}, "threshold_shift_V": -1.357, "largest_force_left_eV_per_angstrom": 0.086, "dopants": {"Ba": {"effective_coordination_number": 5.96, "oxygen_bond_angstrom": 2.709, "share_of_its_oxygens_on_Si": 0.45, "share_of_its_oxygens_on_Hf": 0.55}, "Yb": {"effective_coordination_number": 5.08, "oxygen_bond_angstrom": 2.18, "share_of_its_oxygens_on_Si": 0.44, "share_of_its_oxygens_on_Hf": 0.56}}, "Si_O_Si_bridges": 44, "oxygens_on_one_Si": 8, "O_O_bonds": 0}, "structure_from_the_learned_potentials": {"cell_angstrom": [10.5, 10.5, 29.0], "elements": "Si Si O O O O Si Si O Si Si Si O O Si O O O O O Si Si Si O Si Si O O Si Si O Si O O O O O Si Si O O O O O O O O O O O Si O Si O O O Si O O O Si O O O O O O O O Si Si O O O O O O O O Hf Hf O Hf Hf O O Hf O O Hf Hf O O O Hf O O O O O O O Hf O O Hf Hf Hf Hf O O Hf Hf O O O Hf Hf O O O O O O Hf O O Hf Hf O O O O Hf O O Hf O O O Hf O Hf O Ba O Ba Ba Ba O O O O Yb Yb O Yb O O O O Yb", "tags": "010100010111011111010101011000001110111100011011101101011010000110011010122222112222222112211212121211111112222112212221112122121212211111221111111111111111111111", "positions_angstrom": [[0.085, 1.847, 6.204], [0.974, 8.087, 9.22], [5.733, 1.923, 8.867], [2.537, 5.913, 13.402], [9.48, 2.924, 5.573], [9.494, 8.159, 6.144], [8.336, 3.964, 6.2], [0.402, 9.626, 12.017], [6.788, 7.422, 5.914], [4.311, 2.712, 11.25], [6.734, 1.775, 10.13], [3.274, 10.426, 12.344], [6.843, 3.628, 5.625], [3.642, 3.732, 12.303], [4.582, 7.77, 11.151], [1.423, 3.988, 14.596], [5.957, 7.778, 11.942], [9.578, 0.036, 11.608], [8.656, 5.58, 6.096], [7.705, 9.31, 12.96], [0.212, 9.227, 6.495], [1.074, 5.215, 13.506], [4.4, 2.756, 8.472], [0.436, 4.925, 12.033], [8.275, 7.118, 6.576], [8.807, 6.872, 9.639], [0.903, 8.756, 10.697], [4.267, 8.167, 5.133], [3.259, 9.254, 5.883], [3.869, 7.798, 8.251], [1.657, 8.867, 5.772], [5.261, 3.991, 5.886], [8.379, 3.512, 14.771], [8.646, 5.446, 10.446], [4.082, 6.245, 11.443], [4.216, 2.88, 5.261], [3.644, 8.97, 11.682], [8.876, 2.574, 13.533], [7.518, 7.826, 12.256], [3.697, 3.217, 9.827], [1.594, 2.156, 5.655], [10.28, 0.24, 6.008], [2.362, 7.375, 8.679], [4.79, 7.947, 9.564], [1.66, 0.132, 12.263], [8.092, 7.309, 8.196], [8.245, 1.91, 9.565], [3.926, 1.17, 11.502], [5.961, 2.797, 11.187], [3.715, 9.208, 7.454], [9.692, 4.361, 11.108], [8.312, 7.89, 10.818], [5.203, 6.975, 5.812], [8.908, 3.382, 12.132], [8.313, 3.641, 7.78], [7.786, 1.324, 13.286], [8.051, 0.16, 12.134], [0.012, 2.103, 7.806], [10.385, 6.893, 9.28], [4.516, 6.73, 7.252], [3.172, 1.799, 5.932], [5.078, 5.465, 5.186], [3.427, 1.845, 7.543], [0.176, 6.135, 14.453], [10.192, 3.545, 9.808], [3.462, 0.288, 5.376], [4.916, 3.97, 7.499], [3.727, 10.474, 13.862], [6.929, 0.384, 10.975], [9.313, 2.744, 8.674], [3.913, 5.289, 12.733], [0.502, 9.185, 8.114], [8.423, 0.916, 18.073], [4.346, 4.363, 22.054], [1.87, 2.607, 23.812], [4.679, 6.112, 23.866], [9.928, 2.605, 23.867], [1.87, 6.11, 23.813], [5.688, 9.665, 19.983], [9.385, 6.166, 18.512], [3.236, 9.609, 22.339], [7.119, 9.611, 23.811], [5.824, 7.858, 23.441], [0.572, 4.355, 23.442], [4.346, 0.86, 22.055], [1.818, 7.86, 21.853], [0.571, 7.856, 23.44], [0.183, 10.106, 16.632], [8.097, 4.322, 18.194], [0.574, 0.856, 23.442], [8.487, 9.608, 22.339], [2.819, 7.876, 18.292], [5.661, 6.117, 19.996], [9.598, 0.857, 22.054], [4.27, 2.603, 18.358], [7.069, 7.856, 21.854], [2.867, 0.966, 18.22], [1.87, 9.608, 23.812], [0.132, 4.54, 18.055], [7.12, 6.111, 23.813], [5.511, 0.819, 18.072], [2.922, 9.636, 20.198], [6.734, 4.38, 19.751], [8.266, 9.381, 15.981], [5.716, 2.586, 19.859], [1.461, 7.911, 19.718], [1.597, 4.407, 19.667], [3.235, 6.112, 22.339], [5.821, 0.858, 23.441], [4.678, 9.609, 23.866], [7.116, 2.608, 23.811], [4.2, 9.607, 18.433], [9.372, 9.409, 18.155], [9.929, 6.106, 23.864], [1.819, 4.359, 21.856], [3.895, 9.663, 16.484], [8.485, 2.606, 22.34], [8.486, 6.107, 22.339], [4.676, 2.612, 23.867], [8.237, 9.645, 20.098], [2.996, 2.68, 20.173], [9.042, 6.189, 16.397], [9.596, 4.354, 22.055], [8.203, 2.572, 20.212], [3.236, 2.611, 22.339], [7.068, 0.858, 21.855], [5.398, 4.442, 18.12], [5.821, 4.36, 23.442], [9.402, 2.764, 18.531], [7.066, 4.36, 21.856], [8.189, 6.062, 20.198], [1.819, 0.861, 21.854], [9.597, 7.858, 22.052], [6.741, 7.898, 19.772], [0.414, 9.818, 19.538], [2.933, 6.047, 20.149], [6.878, 0.822, 19.682], [0.131, 7.758, 18.088], [4.347, 7.861, 22.052], [9.928, 9.606, 23.866], [1.702, 0.875, 19.809], [0.421, 6.125, 19.98], [4.186, 6.17, 18.477], [5.362, 7.874, 18.219], [2.056, 1.152, 15.518], [8.083, 7.82, 18.284], [2.278, 8.035, 15.683], [5.764, 0.248, 15.38], [6.655, 5.469, 15.791], [2.837, 4.307, 18.057], [3.961, 6.196, 16.432], [0.48, 2.536, 19.724], [10.216, 2.401, 16.74], [9.244, 7.83, 14.791], [9.228, 0.788, 15.776], [0.099, 8.811, 13.378], [10.091, 4.394, 15.853], [4.864, 5.133, 14.002], [10.152, 1.74, 14.055], [4.186, 2.636, 16.257], [7.952, 6.839, 13.433], [3.394, 4.428, 15.589]]}, "structure_after_r2SCAN": {"cell_angstrom": [10.5, 10.5, 29.0], "elements": "Si Si O O O O Si Si O Si Si Si O O Si O O O O O Si Si Si O Si Si O O Si Si O Si O O O O O Si Si O O O O O O O O O O O Si O Si O O O Si O O O Si O O O O O O O O Si Si O O O O O O O O Hf Hf O Hf Hf O O Hf O O Hf Hf O O O Hf O O O O O O O Hf O O Hf Hf Hf Hf O O Hf Hf O O O Hf Hf O O O O O O Hf O O Hf Hf O O O O Hf O O Hf O O O Hf O Hf O Ba O Ba Ba Ba O O O O Yb Yb O Yb O O O O Yb", "tags": "010100010111011111010101011000001110111100011011101101011010000110011010122222112222222112211212121211111112222112212221112122121212211111221111111111111111111111", "positions_angstrom": [[0.085, 1.847, 6.204], [0.98, 8.094, 9.22], [5.733, 1.923, 8.867], [2.556, 6.074, 13.115], [9.48, 2.924, 5.573], [9.494, 8.159, 6.144], [8.336, 3.964, 6.2], [0.439, 9.744, 11.935], [6.788, 7.422, 5.914], [4.339, 2.757, 11.218], [6.74, 1.804, 10.128], [3.3, 10.46, 12.223], [6.843, 3.628, 5.625], [3.666, 3.772, 12.267], [4.64, 7.828, 11.098], [1.481, 4.194, 14.469], [5.964, 7.999, 11.967], [9.607, 0.134, 11.519], [8.656, 5.58, 6.096], [7.826, 9.383, 12.958], [0.212, 9.227, 6.495], [1.113, 5.388, 13.358], [4.4, 2.756, 8.472], [0.385, 5.011, 11.95], [8.275, 7.118, 6.576], [8.802, 6.92, 9.627], [0.9, 8.793, 10.671], [4.267, 8.167, 5.133], [3.259, 9.254, 5.883], [3.869, 7.798, 8.251], [1.657, 8.867, 5.772], [5.261, 3.991, 5.886], [8.397, 3.661, 14.644], [8.588, 5.489, 10.377], [4.285, 6.253, 11.331], [4.216, 2.88, 5.261], [3.612, 8.984, 11.567], [8.888, 2.725, 13.413], [7.532, 7.922, 12.237], [3.7, 3.261, 9.807], [1.594, 2.156, 5.655], [10.28, 0.24, 6.008], [2.362, 7.375, 8.679], [4.849, 7.992, 9.512], [1.704, 0.25, 12.094], [8.092, 7.309, 8.196], [8.252, 1.906, 9.555], [4.004, 1.199, 11.424], [5.988, 2.859, 11.164], [3.715, 9.208, 7.454], [9.662, 4.437, 11.025], [8.307, 7.949, 10.792], [5.203, 6.975, 5.812], [8.812, 3.467, 11.993], [8.313, 3.641, 7.78], [7.859, 1.4, 13.266], [8.107, 0.236, 12.109], [0.012, 2.103, 7.806], [10.385, 6.908, 9.289], [4.516, 6.73, 7.252], [3.172, 1.799, 5.932], [5.078, 5.465, 5.186], [3.427, 1.845, 7.543], [0.243, 6.339, 14.298], [10.191, 3.6, 9.757], [3.462, 0.288, 5.376], [4.916, 3.97, 7.499], [3.729, 10.482, 13.748], [6.933, 0.427, 10.998], [9.313, 2.744, 8.674], [3.954, 5.347, 12.626], [0.502, 9.185, 8.114], [8.438, 1.156, 17.835], [4.348, 4.595, 21.782], [1.871, 2.84, 23.54], [4.68, 6.344, 23.594], [9.93, 2.837, 23.594], [1.871, 6.342, 23.54], [5.704, 9.908, 19.757], [9.401, 6.385, 18.303], [3.237, 9.841, 22.067], [7.12, 9.843, 23.538], [5.825, 8.091, 23.168], [0.574, 4.587, 23.169], [4.348, 1.092, 21.783], [1.82, 8.092, 21.581], [0.573, 8.088, 23.168], [0.278, 10.321, 16.424], [8.098, 4.524, 17.951], [0.576, 1.088, 23.17], [8.488, 9.84, 22.066], [2.826, 8.12, 18.068], [5.687, 6.358, 19.746], [9.6, 1.089, 21.782], [4.29, 2.811, 18.174], [7.07, 8.088, 21.581], [2.887, 1.196, 18.0], [1.871, 9.84, 23.54], [0.126, 4.748, 17.865], [7.122, 6.343, 23.541], [5.526, 1.058, 17.876], [2.916, 9.877, 19.955], [6.74, 4.612, 19.506], [8.369, 9.566, 15.924], [5.739, 2.815, 19.633], [1.45, 8.169, 19.461], [1.61, 4.636, 19.42], [3.237, 6.344, 22.067], [5.823, 1.091, 23.169], [4.679, 9.841, 23.594], [7.118, 2.84, 23.538], [4.21, 9.849, 18.241], [9.354, 9.6, 17.907], [9.931, 6.338, 23.592], [1.82, 4.591, 21.584], [3.961, 9.91, 16.307], [8.487, 2.838, 22.068], [8.488, 6.339, 22.066], [4.677, 2.844, 23.595], [8.242, 9.872, 19.829], [3.007, 2.923, 19.92], [9.076, 6.374, 16.209], [9.598, 4.587, 21.783], [8.214, 2.796, 19.966], [3.237, 2.843, 22.066], [7.07, 1.09, 21.582], [5.366, 4.668, 17.924], [5.822, 4.592, 23.17], [9.408, 2.982, 18.317], [7.068, 4.592, 21.584], [8.205, 6.254, 19.96], [1.82, 1.093, 21.582], [9.598, 8.09, 21.78], [6.744, 8.138, 19.534], [0.428, 10.054, 19.277], [2.953, 6.242, 19.893], [6.903, 1.055, 19.441], [0.112, 7.987, 17.859], [4.349, 8.093, 21.78], [9.93, 9.838, 23.593], [1.686, 1.099, 19.558], [0.452, 6.368, 19.726], [4.208, 6.446, 18.265], [5.363, 8.128, 18.012], [2.089, 1.381, 15.326], [8.084, 8.0, 18.077], [2.412, 8.302, 15.382], [5.776, 0.575, 15.242], [6.674, 5.623, 15.64], [2.817, 4.502, 17.778], [4.011, 6.454, 16.242], [0.493, 2.758, 19.487], [10.267, 2.598, 16.55], [9.3, 7.986, 14.704], [9.305, 0.978, 15.597], [0.169, 8.983, 13.324], [10.126, 4.58, 15.689], [4.854, 5.243, 13.924], [10.229, 1.971, 13.869], [4.268, 2.821, 16.075], [7.973, 6.923, 13.397], [3.39, 4.624, 15.565]]}, "run_times": ["melt and quench of 2 cells with the learned potential PET-MAD, 64 runs (162 atoms): 2,030 to 5,521 s each on 4 vCPUs (AMD EPYC, Intel Xeon).", "r²SCAN relaxation in VASP, 128 runs (162 atoms): 865 to 6,816 s each on 16 vCPUs (AMD EPYC, Intel Xeon).", "HSE06 single point in VASP, 4 runs (162 atoms): 1,138 to 2,024 s each on 16 vCPUs (AMD EPYC, Intel Xeon)."]}